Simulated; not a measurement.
{"formula": "C11H16Cl3N5Pd", "space_group": "P-1", "property": "Bader charges", "method": {"name": "r²SCAN+rVV10, with Bader's analysis of the density", "program": "our DFT code", "known_error": "In our tests on over 100 crystals, our DFT code's and VASP's mean charges of an element differed by 0.01 e in the median, and by about 0.3 e at most, in perchlorates, where our DFT code's match a calculation with all the electrons."}, "notes": ["Sites are numbered by element in the order of the structure's list, and are given only where an element's atoms differ by 0.05 e or more.", "A Bader charge is not an oxidation state: in a salt it's usually smaller, and in an alloy it also counts how the atoms share the space.", "Our own script averages the atoms' charges, and gives any maximum of the density on a bond between two like atoms of a non-metal or metalloid to those atoms.", "The remaining notes are on the crystal's structure and ground state.", "In a crystal of molecules, the gap in r²SCAN+rVV10 was typically 35 to 45% narrower than by G₀W₀ in our tests."], "structure": {"cell": {"a": 8.2, "b": 8.446, "c": 11.504, "alpha": 79.25, "beta": 67.91, "gamma": 82.27}, "sites": [["Pd", "2i", 0.1022, 0.3167, 0.4334], ["C", "2i", 0.0083, 0.2031, 0.9653], ["C", "2i", 0.0507, 0.2225, 0.0675], ["C", "2i", 0.0933, 0.2885, 0.8464], ["C", "2i", 0.1764, 0.3273, 0.0528], ["C", "2i", 0.2137, 0.5765, 0.6358], ["C", "2i", 0.2132, 0.4005, 0.8312], ["C", "2i", 0.2547, 0.4183, 0.9352], ["C", "2i", 0.2668, 0.7812, 0.444], ["C", "2i", 0.3538, 0.8976, 0.1489], ["C", "2i", 0.378, 0.9776, 0.2492], ["C", "2i", 0.461, 0.9243, 0.8058], ["N", "2i", 0.0506, 0.5617, 0.6541], ["N", "2i", 0.1038, 0.803, 0.4496], ["N", "2i", 0.2973, 0.4944, 0.7135], ["N", "2i", 0.3174, 0.6767, 0.5346], ["N", "2i", 0.4004, 0.8562, 0.3515], ["H", "2i", -0.0138, 0.4863, 0.733], ["H", "2i", 0.088, 0.8803, 0.0228], ["H", "2i", 0.0835, 0.8863, 0.3799], ["H", "2i", 0.0711, 0.2626, 0.765], ["H", "2i", 0.2119, 0.3395, 0.1323], ["H", "2i", 0.2454, 0.8181, 0.1894], ["H", "2i", 0.2618, 0.0589, 0.2904], ["H", "2i", 0.3496, 0.5035, 0.9235], ["H", "2i", 0.3284, 0.9898, 0.0765], ["H", "2i", 0.3421, 1.0026, 0.8446], ["H", "2i", 0.4186, 0.5292, 0.7009], ["H", "2i", 0.4427, 0.6861, 0.5293], ["H", "2i", 0.4471, 0.8668, 0.733], ["H", "2i", 0.4737, 0.8241, 0.1039], ["H", "2i", 0.4732, 0.8301, 0.8817], ["H", "2i", 0.4835, 0.151, 0.6345], ["Cl", "2i", 0.0538, 0.889, 0.7851], ["Cl", "2i", 0.2847, 0.1676, 0.5342], ["Cl", "2i", 0.3294, 0.4635, 0.284]], "relaxed_in": "r²SCAN+rVV10", "starting_structure": "a measured one from the Crystallography Open Database"}, "values": {"mean_charges_e": {"Pd": 0.78, "C": 0.39, "N": -1.27, "H": 0.17, "Cl": -0.49}, "charges_of_unlike_sites_e": {"C1": 0.01, "C2": 0.03, "C3": -0.04, "C4": 0.0, "C5": 1.77, "C6": 0.39, "C7": -0.01, "C8": 1.77, "C9": -0.02, "C10": 0.39, "C11": -0.02, "N1": -1.24, "N2": -1.23, "N3": -1.32, "N4": -1.32, "N5": -1.27, "H1": 0.43, "H2": 0.08, "H3": 0.43, "H4": 0.09, "H5": 0.1, "H6": 0.01, "H7": 0.03, "H8": 0.08, "H9": 0.01, "H10": 0.01, "H11": 0.48, "H12": 0.47, "H13": 0.04, "H14": 0.02, "H15": 0.02, "H16": 0.46, "Cl1": -0.25, "Cl2": -0.61, "Cl3": -0.6}, "mean_basin_volumes_Å3": {"Pd": 18.4, "C": 8.8, "N": 13.5, "H": 5.3, "Cl": 29.3}}, "ground_state": {"method": "r²SCAN+rVV10", "program": "our DFT code", "energy_above_hull_meV_per_atom": 199, "magnetic_order": "none"}, "notes_on_the_results": {"notes": ["The remaining notes are on the crystal's structure and ground state.", "Its volume ends 7% smaller than in the measured structure from which it began. The calculation leaves out thermal and zero-point expansion."]}, "run_times": {"this_property": ["Our DFT code, r²SCAN+rVV10 single point with Bader charges (72 atoms, 72 k-points): 31 s on 16 vCPUs (AMD EPYC)."]}}